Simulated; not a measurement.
{"formula": "CdCr2O4", "space_group": "Fd-3m", "property": "the electronic and static permittivities, Born charges and optical vibrations at Γ", "method": {"name": "the dielectric response, starting from the crystal as relaxed in r²SCAN+rVV10", "program": "our DFT code", "run_in": "r²SCAN+rVV10, with HSE06's ε∞", "as_run": ["Our DFT code calculated the vibrations at Γ and the Born charges in r²SCAN+rVV10, from the forces and the Berry phases with atoms moved, for the relaxed crystal, in its magnetic order and averaged over that order's domains. Perturbation theory here doesn't take that functional with spin, so the electronic permittivity is HSE06's, on the same structure. In our tests HSE06's electronic permittivity was 5% below the measured one in MnO, and 7 to 25% below PBEsol+U's in four oxides."], "by_quantity": ["birefringence: HSE06, on the structure from r²SCAN+rVV10, of the electrons alone, at long wavelengths; in size", "electronic permittivity: HSE06, on the structure from r²SCAN+rVV10", "refractive index: HSE06, on the structure from r²SCAN+rVV10, of the electrons alone, at long wavelengths"], "in_general": "Perturbation theory gives the electronic permittivity and, except in most magnets, the Born charges. Where it can't take the ground state's functional, another stands in. Harmonic vibrations give the ions' part. Against measurements, r²SCAN's electronic permittivity was typically 5% off (HSE06's 2%), at worst 31% high or 66% low, and the top frequency 3%. Across 120 crystals, r²SCAN's static permittivity was typically 4% off below 20, and 21% above. Our DFT code gives the electrons' response and force constants. A repeat uses VASP. Our own scripts take slopes where runs give only forces or Berry phases, impose symmetry and sum rules, find the modes, and apply Gonze and Lee's formulas."}, "notes": ["Our DFT code calculated the vibrations at Γ and the Born charges in r²SCAN+rVV10, from the forces and the Berry phases with atoms moved, for the relaxed crystal, in its magnetic order and averaged over that order's domains. Perturbation theory here doesn't take that functional with spin, so the electronic permittivity is HSE06's, on the same structure. In our tests HSE06's electronic permittivity was 5% below the measured one in MnO, and 7 to 25% below PBEsol+U's in four oxides."], "structure": {"origin_choice": 2, "cell": {"a": 8.582}, "sites": [["Cd", "8a", 0.125, 0.125, 0.125], ["Cr", "16d", 0.5, 0.5, 0.5], ["O", "32e", 0.2684, 0.2684, 0.2684]], "relaxed_in": "r²SCAN+rVV10", "starting_structure": "a measured one from the Crystallography Open Database"}, "values": {"electronic_permittivity": "4.45 (in HSE06, on the structure from r²SCAN+rVV10)", "static_permittivity": 9.8, "refractive_index": "2.109 (in HSE06, on the structure from r²SCAN+rVV10)", "birefringence": "0 (in HSE06, on the structure from r²SCAN+rVV10)", "lowest_optical_vibration_at_Γ_in_cm⁻¹": "132 (in r²SCAN+rVV10)", "highest_vibration_at_Γ_without_the_longitudinal_shift_in_cm⁻¹": "696 (in r²SCAN+rVV10)", "highest_vibration_at_Γ_with_the_longitudinal_shift_in_cm⁻¹": 696}, "notes_on_the_results": {"notes": ["Electronic permittivity ε∞, with the ions held: 4.45. Well below the gap and above the vibrations, the mean gives a refractive index of 2.109.", "Born charges in e, as means over directions: Cd +2.37, Cr +3.07 (principal values +2.31, +2.31 and +4.59), O −2.13.", "Static permittivity, with the ions free and the cell held: 9.75. Of the 5.31 that the ions add to the mean, 3.45 comes from the vibration at 460 cm⁻¹ (kinetic energy 66% O and 34% Cr), 0.87 from that at 146 cm⁻¹ (50% Cd, 32% Cr and 18% O) and 0.51 from that at 356 cm⁻¹ (83% Cr). The polar vibrations' mean frequency, weighted by what each adds and taken over inverse squares, is 292 cm⁻¹.", "Optical vibrations at Γ, without the longitudinal shift, in cm⁻¹: 132 (×3), 146* (×3), 196 (×3), 297 (×2), 356* (×3), 405 (×3), 425 (×3), 444 (×2), 448, 457 (×2), 460* (×3), 497 (×3), 600 (×3), 606* (×3), 667, 696. Those marked * are infrared-active. The lowest one's kinetic energy is 96% Cd, and the highest one's 100% O. With the field that a long polar wave brings, the polar vibrations reach 695 cm⁻¹ at most, so the highest frequency is still the 696 of one that isn't polar.", "For comparison, the crystal was relaxed again and calculated wholly in PBEsol, with a U of 2.8 eV on Cr, without dispersion forces. Its volume there is 0.5% larger. That gives a mean electronic permittivity of 5.40 and a static one of 10.4, with the lowest vibration at 128 cm⁻¹."]}, "run_times": {"this_calculation": ["Our DFT code, r²SCAN+rVV10 finite-difference Γ-point phonons with their ground state (28 atoms, 64 k-points, spin-polarised): 16 min on 16 vCPUs (AMD EPYC).", "Our DFT code, r²SCAN+rVV10 single point with Berry-phase polarisation, 12 runs (28 atoms, 100 k-points, spin-polarised): 91 s to 5.6 min each on 16 vCPUs, summing to 44 min.", "Our DFT code, HSE06 single point (28 atoms, 18 k-points, spin-polarised): 2.0 min on 16 vCPUs (AMD EPYC).", "Our DFT code, HSE06 DFPT permittivity and Born charges with their ground state (28 atoms, 18 k-points, 144-point k-mesh for the field's response in a reduced basis, 2×2×2 k-mesh for the exact exchange in that response, spin-polarised): 67 min on 32 vCPUs (Intel Xeon).", "Our DFT code, PBEsol+U single point, 2 runs (28 atoms, spin-polarised): 45 s (36 k-points) and 2.3 min (108 k-points) on 4 vCPUs (Intel Xeon).", "Our DFT code, PBEsol+U relaxation (28 atoms, 36 k-points, spin-polarised, 4 steps): 34 s on 16 vCPUs (AMD EPYC).", "Our DFT code, PBEsol+U single point with band energies, 3 runs (28 atoms, 108 k-points, spin-polarised): from 54 s (bands at 60 k-points) to 92 s (bands at 18 k-points) on 16 vCPUs, summing to 4.0 min.", "Our DFT code, PBEsol+U DFPT Γ-point phonons, permittivity and Born charges with their ground state (28 atoms, 64 k-points, 64-point k-mesh for the field's response in a reduced basis, spin-polarised): 43 min on 16 vCPUs (Intel Xeon).", "Together these used 65 vCPU-hours."]}}